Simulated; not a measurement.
{"step": "Ti(CH3)Cl3* → Ti(CH3)Cl2* + Cl*", "covered_by": "H*, 24 in the cell, or 17.1 a nm²", "face": "Al₃Ti(110)", "about": "Part of a network of reactions for the thermal atomic layer deposition of Al3Ti on itself. The slab was cut from the crystal at rev-vdW-DF2's lattice (a = 3.833, c = 8.610 Å), and is 8.1 Å thick, with its lowest 57% of atoms held and Al outermost. In rev-vdW-DF2 it had the lowest surface energy of 23 endings of 9 low-index faces that aren't polar, each in its smallest cell, at chemical potentials midway between those of the film's equilibria with its two neighbouring solids. In rev-vdW-DF2's tests of this slab with Cl, CO and an adatom, a finer k-mesh than the energies' moved an energy of adsorption by up to 0.03 eV (1.9%), a wider cell (where the site was the same) by 0.007 eV (0.5%), and more held layers by 0.07 eV (4.5%), where the percentages are of those energies' mean size.", "method": "Plane-wave PAW DFT in our DFT code. rev-vdW-DF2 made the structures and vibrations, from starts that learned potentials proposed, and r²SCAN+rVV10, optB88-vdW and RPBE are single points on those structures. optB88-vdW is close kin to rev-vdW-DF2, so their agreement shows little. RPBE has no dispersion, so it binds large fragments too weakly, to the slab and to each other. A star marks what is adsorbed. Energies are electronic, with no zero-point energy unless they say so. PET-MAD ran with D3 dispersion. The slab is Al66Ti18, with its lowest 48 atoms held, in a cell of 1.40 nm² by 27.5 Å, with a dipole correction. Its k-mesh is 2×2 shifted for structures and 3×3 shifted for energies, which are extrapolated from a Gaussian smearing of 0.2 eV. Each energy had a search for lower electronic states. rev-vdW-DF2's also tested for a magnet, and the other methods have spin only where it found one. In a bond or a structure the slab's atoms are marked (s) and the layer's (l), and z is from the slab's highest atom under the layer alone. Atoms count as bonded within 1.22 times the sum of their covalent radii plus 0.1 Å, and hollows of different stacking aren't told apart. Wavenumbers are with the slab held still, so by the reduced mass the stretch of a bond to one of its atoms is too low, by up to about half where that atom is much the lighter. The layer is held still too, so the stretch of a heavy atom's bond to one of its light atoms can be several times too low. The layer's copies are spectators, and whatever the equation names is added to them. Every structure has that same count, which stay whole on the slab but are arranged anew, and its energy is taken against the layer alone, as its own search arranged it, which needn't be the lowest way. What is added can squeeze the spectators into the rest of a small cell, which can cost more than on a wide face at this coverage. Only a metal atom that is added, bare or in a complex, may bond to spectators, and not if one of its ligands is their like. Any other bond to one counts as another species, and so as another step. Whether such a layer would form, or last at a process's temperature, isn't tested here. Each reactant and product is at its lowest found, in a cell of its own with the whole layer. But Ti(CH3)Cl3* was sought by landing the free molecule, so a lower form may lie behind a barrier. A path may pass through such a form, and the values still count from the given one.", "the_layer_alone_in_rev-vdW-DF2": {"copies_by_their_bonds": {"H to 2 Al": 11, "H to 1 Al and 1 Ti": 8, "H to 2 Al and 1 Ti": 5}}, "search": "The learned potential PET-MAD began 18 scans and 40 guesses with the bonds half made, tried tops in 128 further arrangements of the spectators, and refined the lowest. A further search put DFT's top on the clean face among the spectators. DFT tried only the lowest few paths, and a lower one may exist. Moves between sites, of the spectators too, are taken to be faster than the step.", "known_errors": ["Against 15 barriers of small molecules on Ru, Rh, Ir and NiAl, derived from measurements (three are those of functionals that match molecular beams, one of them RPBE), the mean absolute error was 0.41 eV (46% of the mean size) in rev-vdW-DF2, 0.50 (55%) in r²SCAN+rVV10, 0.35 (39%) in optB88-vdW and 0.16 (18%) in RPBE. On average rev-vdW-DF2 put the 7 from the gas 0.56 eV (77%) too low, the 5 splittings on the surface 0.29 eV (31%) too low and the 3 recombinations 0.28 eV (22%) too high. In rev-vdW-DF2, 29 differences between them of over 0.2 eV (0.87 on average) were 58% off, and 86% had the right sign. So rev-vdW-DF2 missed our pass mark (0.2 eV and 25%, with differences under 50% off and 85% right in sign). RPBE met it. Trends between faces are barely tested. No measured case had a halogen, a precursor or a large ligand, or was on Mo or a silicide.", "In all 26 whole reactions that were checked against tabulated enthalpies (of metal halides, carbonyls and RuO₄), all four methods put the way from the gaseous precursor to the film too far uphill, by a mean 1.6 to 1.9 eV a molecule (47% to 57% of the mean size). Their spread doesn't show this error, and how it's shared among the steps is unknown.", "That check is of clean faces. Among spectators only two values were checked, water's binding among O on Ru and CO's barrier to burning among O on Rh (with 0.44 of a layer, against the measured 0.5), and the mean absolute error was 0.18 eV (20% of the mean size) in rev-vdW-DF2, 0.33 (37%) in r²SCAN+rVV10, 0.18 (21%) in optB88-vdW and 0.27 (30%) in RPBE. These are too few for a pass.", "A lower arrangement may exist. A fragment that is no step's reactant has seldom had such a start.", "Of 161 random states and tops on covered faces, a search twice as long from another seed found one lower by over 0.1 eV for 29 (18%), by 1.12 eV at most, and only a higher one for 25. It found one for 1 of the 2 that had none.", "In 14 random cases with no spin in the narrower cells, VASP's r²SCAN+rVV10 gave the saddles' heights over their two ends within 0.008 eV of this program's on average (1.0% of their mean size), and 0.04 eV at worst."], "outcome": "The top is a saddle that was converged on DFT's forces, with a negative curvature along its mode. DFT relaxations from its two sides gave the structures before and after it. Those could stop at 0.05 eV/Å, so either may be a shelf and no true minimum.", "top_above_the_reactants_eV": {"covered": {"rev-vdW-DF2": 0.14, "r²SCAN+rVV10": 0.17, "optB88-vdW": 0.12}, "clean": {"rev-vdW-DF2": 0.56, "r²SCAN+rVV10": 0.62, "optB88-vdW": 0.54, "RPBE": 0.4}}, "top_above_the_free_molecule_eV": {"covered": {"rev-vdW-DF2": -0.87, "r²SCAN+rVV10": -0.91, "optB88-vdW": -1.04, "RPBE": 0.16, "range": "1.20 eV, 161% of their mean size (0.17 eV without RPBE)", "signs": "differ, but only by RPBE's"}, "clean": {"rev-vdW-DF2": -1.69, "r²SCAN+rVV10": -1.71, "optB88-vdW": -1.71, "RPBE": -0.52}}, "rise_of_the_top_from_the_clean_face_eV": {"rev-vdW-DF2": 0.82, "r²SCAN+rVV10": 0.8, "optB88-vdW": 0.67, "RPBE": 0.68, "range": "0.15 eV, 20% of their mean size (0.15 eV without RPBE)", "signs": "agree"}, "rates": {"about": "By transition-state theory, at kT/h over the highest in free energy of the top and the two sides, with no tunnelling, diffusion or count of equivalent paths. Where two fragments meet, a constant is per site, and is to be multiplied by both coverages. The adsorbate's atoms vibrate harmonically on a rigid slab, with imaginary modes and those under 50 cm⁻¹ raised to that, which understates the entropy of what is loosely bound. They leave out the layer's own vibrations and the entropy of its arrangements. The products apart have no energy here, so no rise to them is counted.", "°C": [200, 300, 400], "forward": {"rev-vdW-DF2_zero_point_change_to_the_top_eV": -0.01, "rev-vdW-DF2_prefactor_over_the_top_at_300_°C_per_s": "1.8e+12", "log10_rate_constant_per_s": {"rev-vdW-DF2": [10.9, 11.2, 11.3], "r²SCAN+rVV10": [10.5, 10.8, 11.0], "optB88-vdW": [11.1, 11.3, 11.5], "RPBE": [9.6, 10.0, 10.4], "range": [1.5, 1.3, 1.1], "range_without_RPBE": [0.6, 0.5, 0.5]}}, "from_the_gas": {"about": "Of an ideal gas that is trapped at every collision, and then either leaves or takes this step, on 15 sites a nm². It assumes a free way to where the path begins, which may be a ready hole in the layer, so the real chance may be orders of magnitude lower.", "collisions_per_site_and_s_at_10_Pa": [6200.0, 5600.0, 5200.0], "log10_chance_per_collision_if_the_way_in_is_free": {"rev-vdW-DF2": [0.0, 0.0, 0.0], "r²SCAN+rVV10": [0.0, 0.0, 0.0], "optB88-vdW": [0.0, 0.0, 0.0], "RPBE": [-7.2, -6.7, -6.3], "range": [7.2, 6.7, 6.3], "range_without_RPBE": [0.0, 0.0, 0.0]}}}, "in_rev-vdW-DF2": {"apart": {"Ti(CH3)Cl3*": "Cl to 1 Al; Ti to a spectator's H"}, "along_the_path": {"before": {"eV_against_the_top_on_the_structures_mesh": -0.17, "parting_Ti1–Cl7_Å": 2.5, "bonded": "Ti to 1 Al; Cl to 1 Al (×2); Ti to a spectator's H (×2)"}, "top": {"eV_against_the_top_on_the_structures_mesh": 0.0, "parting_Ti1–Cl7_Å": 3.44, "bonded": "Ti to 1 Al; Cl to 1 Al (×2); Ti to a spectator's H (×2)"}, "after": {"eV_against_the_top_on_the_structures_mesh": -0.12, "parting_Ti1–Cl7_Å": 4.71, "bonded": "Ti to 1 Al; Cl to 2 Al; Ti to a spectator's H (×2)"}}, "at_the_top": {"bonds_to_the_slab_Å": {"Ti1–Al(s)": [2.8], "Cl6–Al(s)": [2.63], "Cl7–Al(s)": [2.2]}, "own_bonds_Å": {"Ti1–C2": 2.08, "C2–H3": 1.1, "C2–H4": 1.11, "C2–H5": 1.1, "Ti1–Cl6": 2.3, "Ti1–Cl8": 2.21}, "bader_charge_e": -0.57, "bader_charges_e": {"Ti1": 1.79, "C2": -0.41, "H3": 0.03, "H4": -0.0, "H5": 0.0, "Cl6": -0.65, "Cl7": -0.8, "Cl8": -0.55}, "work_function_eV": {"the_layer_alone": 4.11, "with_it": 4.67}, "wavenumbers_cm-1": "14i 37 52 62 68 102 108 131 141 169 173 250 278 361 433 488 496 589 1092 1356 1368 2888 2994 3031", "to_the_nearest_spectators_Å": ["Ti1–H(l) 1.80", "Ti1–H(l) 1.80", "H5–H(l) 2.59"], "structure_Å": "Ti1 0.00 0.00 2.67; C2 -0.40 1.98 3.17; H3 -1.48 2.19 3.22; H4 0.03 2.01 4.19; H5 0.10 2.72 2.53; Cl6 2.30 -0.02 2.67; Cl7 -3.41 -0.08 2.18; Cl8 -0.76 -1.37 4.22; Al(s) -0.35 -0.13 -0.11; Al(s) 2.37 0.27 0.06; Al(s) -3.23 0.14 0.00; H(l) 0.20 -1.09 1.25; H(l) -0.92 0.73 1.30; H(l) 0.73 4.70 0.99"}}, "notes": ["Ti(CH3)Cl3* is bound differently on the clean face (Ti to 4 Al and 1 Ti; C to 1 Al; Cl to 1 Al (×3)), so the two faces' values are of unlike states."], "doubts": ["The barrier to getting through the layer from the gas has no estimate here, and may be what limits this step."], "run_times": ["a search for a fragment's layers with the learned potential PET-MAD (117 atoms): 3,284 s on 16 vCPUs (AMD EPYC).", "anneals by molecular dynamics, and relaxations with a learned potential, and not DFT (108 atoms): 107 s on one shared H100.", "relaxations with a learned potential, and not DFT (108 atoms): 2 s on one shared H100.", "rev-vdW-DF2 relaxation of a slab in our DFT code, 5 runs (108 atoms): 65 to 129 s each on 16 vCPUs (AMD EPYC, Intel Xeon).", "rev-vdW-DF2 single point on a slab in our DFT code, with a search for lower electronic states, 4 runs (108 to 116 atoms): 59 to 404 s each on 16 vCPUs (AMD EPYC, Intel Xeon).", "a search for a fragment's poses with the learned potential PET-MAD (92 atoms): 869 s on 16 vCPUs (Intel Xeon).", "a search for a step's saddles with the learned potential PET-MAD, 3 runs (92 to 116 atoms): 1,126 to 2,861 s each on 16 vCPUs (AMD EPYC, Intel Xeon).", "a search for a fragment's poses among spectators with the learned potential PET-MAD (116 atoms): 1,170 s on 16 vCPUs (Intel Xeon).", "rev-vdW-DF2 search for a saddle and its ends in our DFT code, with the learned potential PET-MAD choosing the steps, 3 runs (116 atoms): 585 to 2,056 s each on 16 vCPUs (AMD EPYC, Intel Xeon).", "r²SCAN+rVV10 single point on a slab in our DFT code, with a search for lower electronic states, 2 runs (108 to 116 atoms): 124 to 204 s each on 16 vCPUs (AMD EPYC, Intel Xeon).", "optB88-vdW single point on a slab in our DFT code, with a search for lower electronic states, 2 runs (108 to 116 atoms): 44 to 85 s each on 16 vCPUs (AMD EPYC, Intel Xeon).", "RPBE single point on a slab in our DFT code, with a search for lower electronic states, 2 runs (108 to 116 atoms): 29 to 58 s each on 16 vCPUs (AMD EPYC, Intel Xeon).", "rev-vdW-DF2 force constants of an adsorbate by finite differences in our DFT code, 2 runs (116 atoms): 488 to 514 s each on 16 vCPUs (Intel Xeon)."]}